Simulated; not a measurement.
{"formula": "MgCo", "space_group": "Fd-3m", "property": "Bader charges", "method": {"name": "r²SCAN, with Bader's analysis of the density", "program": "our DFT code", "known_error": "In our tests on over 100 crystals, our DFT code's and VASP's mean charges of an element differed by 0.01 e in the median, and by about 0.3 e at most, in perchlorates, where our DFT code's match a calculation with all the electrons."}, "notes": ["Sites are numbered by element in the order of the structure's list, and are given only where an element's atoms differ by 0.05 e or more.", "A Bader charge is not an oxidation state: in a salt it's usually smaller, and in an alloy it also counts how the atoms share the space.", "Our own script averages the atoms' charges, and gives any maximum of the density on a bond between two like atoms of a non-metal or metalloid to those atoms.", "Electrons between the atoms, as in an electride, count as an atom's unless the density has a maximum there.", "The remaining notes are on the crystal's structure and ground state.", "r²SCAN puts the magnetic metals Cr, Fe and Co too low in energy beside many of their compounds, so one that has been made can seem unstable, most of all where that element is among its competing phases.", "r²SCAN can give a metal moments that are too large, or that the real one lacks, and can choose the wrong order."], "structure": {"origin_choice": 2, "cell": {"a": 11.351}, "sites": [["Mg", "48f", 0.4256, 0.125, 0.125], ["Co", "16c", 0, 0, 0], ["Co", "32e", 0.2016, 0.2016, 0.2016]], "relaxed_in": "r²SCAN", "starting_structure": "a calculated one from the Materials Project"}, "values": {"mean_charges_e": {"Mg": 1.41, "Co": -1.41}, "charges_of_unlike_sites_e": {"Co1": -0.83, "Co2": -1.7}, "mean_basin_volumes_Å3": {"Mg": 7.6, "Co": 22.9}}, "ground_state": {"method": "r²SCAN", "program": "our DFT code", "energy_above_hull_meV_per_atom": 42, "magnetic_order": "ferromagnetic"}, "run_times": {"this_property": ["Our DFT code, r²SCAN single point with Bader charges (24 atoms, 6×6×6 k-mesh, spin-polarised): 46 s on 16 vCPUs (AMD EPYC)."]}}